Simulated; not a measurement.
{"formula": "Co7Ir", "space_group": "Fm-3m", "property": "plasma frequency and Fermi velocity", "method": {"name": "r²SCAN", "program": "The DFT code and BoltzTraP2 26.3.1", "known_error": "In our tests on 28 metals, its plasma frequencies missed the measured ones by 13% in the median and were mostly too high, most of all in the magnets Fe and FeSn, at 1.7 and 2.6 times the measured."}, "notes": ["BoltzTraP2 interpolated the bands from 511 irreducible k-points. The sums over the Fermi surface are at 300 K, without spin–orbit coupling. The plasma frequency is Drude's, unscreened. All electrons are taken to have one mean free path λ, which isn't calculated. Correlations that make electrons heavier are left out.", "These are the figures of the magnetic order that is given, and can change much with that order.", "The remaining notes are on the crystal's structure and ground state.", "r²SCAN puts the magnetic metals Cr, Fe and Co too low in energy beside many of their compounds, so one that has been made can seem unstable, most of all where that element is among its competing phases.", "The magnetic orders were compared without spin–orbit coupling, which is strong on Ir, and can change which is lowest.", "r²SCAN can give a metal moments that are too large, or that the real one lacks, and can choose the wrong order."], "structure": {"cell": {"a": 7.168}, "sites": [["Co", "4a", 0, 0, 0], ["Co", "24d", 0, 0.25, 0.25], ["Ir", "4b", 0.5, 0.5, 0.5]], "relaxed_in": "r²SCAN", "starting_structure": "a calculated one from the Alexandria database"}, "values": {"plasma_frequency_eV": 6.16, "rms_fermi_velocity_1e5_m_per_s": 4.93, "resistivity_times_mean_free_path_1e-16_ohm_m2": 7.48, "spin_polarisation_of_current_percent": 20}, "ground_state": {"method": "r²SCAN", "program": "dft", "energy_above_hull_meV_per_atom": 12, "magnetic_order": "ferromagnetic"}, "notes_on_the_results": {"notes": ["The mean plasma frequency is 4.76 eV for the majority spin and 3.90 eV for the minority spin, which add in squares. In these sums the two spins have 0.18 and 0.51 states per eV and atom, with root-mean-square velocities of 7.54 and 3.62 × 10⁵ m/s. With one relaxation time, the current's spin polarisation is 20%, in favour of the majority spin."]}, "run_times": {"this_property": ["r²SCAN single point with band energies, 2 runs (8 atoms, 1,024 k-points, spin-polarised): 11 s (bands at 35 k-points) and 14 s (bands at 84 k-points) on 4 vCPUs (AMD EPYC).", "r²SCAN single point with band energies, 6 runs (8 atoms, 1,024 k-points, spin-polarised): from 11 s (bands at 195 k-points) to 17 s (bands at 320 k-points) on 16 vCPUs (AMD EPYC), summing to 92 s.", "BoltzTraP2, band interpolation and Boltzmann transport, 4 runs (8 atoms): from 23 s (17 bands, 195 irreducible k-points) to 27 s (19 bands, 511 irreducible k-points) on 4 vCPUs (AMD EPYC), summing to 1.7 min.", "Together these used 33 vCPU-minutes."]}}